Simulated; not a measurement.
{"material": "amorphous SiO₂/largely crystalline HfO₂ with an oxide layer of 75% Nd and 25% Sm", "family": "dipole layers between amorphous silica and largely crystalline hafnia", "design": {"dopant": "Sm", "codopant": "Nd", "share": 75}, "added_cations_1e14_per_cm2": {"Nd": 5.44, "Sm": 1.81}, "method": "Learned potentials made this structure. NEP89 quenched the two films, and PET-MAD relaxed them, and then, with every mass set to 25 u, melted the middle of the stack at 5000 K, held it at 3200 K for 4.5 ps, cooled it to 1400 K in 9 ps and then to 100 K, and relaxed it. r²SCAN in our DFT code at 500 eV (PAW, Γ point, dipole correction) then relaxed it for up to 12 steps, towards 0.12 eV/Å. Atoms tagged 0 stayed where the potentials put them, and those tagged 2 moved as one body. The undoped stacks' and crystalline oxides' values were calculated beforehand in our DFT code, with the same PAW files. A threshold shift is the vacuum step of a blank, which is the same stack with a layer of HfO₂, less this stack's. The learned potential is poor for open 4f shells, so it melted La in place of Nd, and only the DFT relaxation tells the two apart. There Nd is trivalent, with its 4f electrons held in the core, so their levels are left out of the gap. The learned potential is poor for open 4f shells, so it melted Y in place of Sm, and only the DFT relaxation tells the two apart. There Sm is trivalent, with its 4f electrons held in the core, so their levels are left out of the gap.", "check_against_measurements": "This method missed its check: for six elements, differences between mean shifts were 0.32 V off, where 0.25 was allowed and predicting no change gives 0.44. That supports a large change's direction, and not its size. The other quantities are unchecked. No measured shift was compared for Nd. No measured shift was compared for Sm.", "limits": "There is no silicon channel, gate metal or fixed charge, and the layer was put at the interface by hand. The potentials have no explicit long-range electrostatics. PET-MAD's energies favour large dipoles more than r²SCAN's do, so it probably exaggerates differences between layers. The slab's free faces can set its gap. The melt's height is fixed by an assumed volume for each oxide, which the added thickness mostly repeats.", "note": "This is one small glass. Its step scatters from glass to glass by 0.6 to 1.2 V, depending on the layer, so only the mean of many is a prediction. A state's shares are as our DFT code divides it among the atoms, and another division would give other shares.", "caution": "Some of these results are doubtful; see the notes after them.", "zero_of_the_shifts": "The blank only adds HfO₂ to HfO₂, which should shift nothing, yet its vacuum step lies 0.26 ± 0.05 V from that of the stack with no layer, for an unknown cause. So the zero of these shifts is unsure by about that much, and those from the blank were mostly more negative than the measured ones.", "threshold_shift_of_all_cells_V": {"mean": -0.48, "standard_error": 0.07, "cells": 128, "mean_from_the_stack_with_no_layer": -0.215}, "r2SCAN": {"vacuum_step_hafnia_less_silica_eV": -0.574, "slab_gap_eV": 3.94, "highest_filled_state_shares": {"O": 0.95, "Si": 0.0, "Hf": 0.05, "Sm": 0.0, "Nd": 0.0}, "lowest_empty_state_shares": {"O": 0.46, "Si": 0.02, "Hf": 0.15, "Sm": 0.06, "Nd": 0.31}, "threshold_shift_V": -1.052, "largest_force_left_eV_per_angstrom": 0.102, "dopants": {"Nd": {"effective_coordination_number": 5.8, "oxygen_bond_angstrom": 2.413, "share_of_its_oxygens_on_Si": 0.47, "share_of_its_oxygens_on_Hf": 0.63}, "Sm": {"effective_coordination_number": 5.42, "oxygen_bond_angstrom": 2.324, "share_of_its_oxygens_on_Si": 0.64, "share_of_its_oxygens_on_Hf": 0.45}}, "Si_O_Si_bridges": 40, "oxygens_on_one_Si": 16, "O_O_bonds": 0}, "structure_from_the_learned_potentials": {"cell_angstrom": [10.5, 10.5, 30.0], "elements": "O Si O O O O O O O O O O O Si Si Si O O Si Si O O O O Si Si O Si Si O Si O Si O O O O Si O Si Si O O O Si O O O O O Si O O O O O O O Si O Si O Si O O Si Si Si Si O O O O Hf O O O Hf O O O Hf O O Hf O O Hf Hf O O Hf O O O O Hf O O O O Hf Hf O Hf O Hf Hf O Hf O O O Hf O O Hf O O Hf O O O Hf Hf O Hf O O O O Hf Hf O O Hf O O O O O Hf O O Sm O O Nd O Nd O Sm Nd O O O Nd Nd O Nd O O O O", "tags": "10011000111011110011001000001110011011000111110101101001111000011100110012112122211122112221111112212122222121121222112122112111221221122111222111111111111111111111", "positions_angstrom": [[3.813, 0.332, 13.098], [8.002, 7.991, 6.361], [7.133, 3.147, 7.732], [7.886, 6.544, 9.769], [0.653, 4.398, 9.927], [8.863, 3.274, 5.824], [6.727, 7.056, 5.974], [1.797, 2.548, 8.811], [10.075, 7.223, 12.881], [9.498, 3.312, 18.206], [5.799, 8.985, 13.213], [3.029, 1.208, 6.897], [0.944, 9.143, 11.776], [5.246, 10.25, 12.459], [9.567, 1.336, 15.083], [5.674, 5.471, 14.421], [7.755, 9.486, 5.7], [6.931, 1.698, 5.475], [4.654, 4.629, 11.626], [2.038, 7.916, 11.513], [6.109, 5.636, 8.107], [7.339, 0.576, 7.836], [8.037, 0.849, 15.214], [2.779, 5.827, 8.713], [5.842, 5.8, 6.52], [6.678, 1.872, 8.602], [9.803, 2.257, 8.28], [6.895, 0.259, 6.277], [4.557, 9.033, 9.849], [4.607, 5.0, 13.223], [0.869, 6.507, 13.66], [10.271, 7.116, 8.492], [10.006, 3.238, 6.962], [0.956, 7.001, 15.241], [5.251, 3.109, 11.707], [5.298, 10.439, 6.279], [5.657, 5.506, 10.736], [6.727, 2.325, 11.678], [10.113, 4.796, 7.407], [2.876, 5.554, 7.113], [8.895, 7.682, 9.151], [7.076, 1.966, 10.148], [7.884, 3.09, 12.429], [5.212, 10.126, 10.832], [9.844, 8.636, 11.988], [0.077, 0.565, 16.137], [8.03, 8.326, 7.946], [3.146, 4.661, 11.033], [1.516, 6.285, 6.528], [2.202, 7.391, 13.064], [1.597, 6.47, 16.675], [4.183, 9.732, 8.445], [6.263, 1.062, 12.644], [0.881, 2.665, 6.312], [4.234, 6.1, 6.39], [9.304, 8.539, 10.458], [1.416, 6.676, 10.727], [3.294, 8.485, 10.728], [1.992, 5.314, 10.056], [3.01, 3.944, 6.92], [10.464, 6.344, 7.068], [6.355, 4.455, 5.705], [4.367, 0.51, 7.483], [9.585, 2.962, 15.407], [0.01, 2.149, 10.938], [6.293, 6.376, 9.529], [2.219, 2.569, 7.231], [7.271, 3.165, 6.119], [0.358, 2.772, 9.536], [5.539, 7.804, 9.536], [9.401, 7.14, 6.062], [5.075, 1.674, 8.385], [5.752, 7.458, 18.444], [9.211, 10.197, 24.097], [2.907, 5.612, 19.57], [0.606, 7.234, 20.878], [5.711, 8.733, 22.703], [9.402, 2.663, 20.052], [2.211, 0.956, 22.517], [2.212, 3.481, 22.705], [7.462, 0.99, 24.472], [9.254, 6.492, 20.356], [3.254, 6.472, 16.738], [0.759, 2.274, 20.902], [7.46, 7.615, 22.993], [3.96, 6.241, 24.464], [5.548, 3.964, 18.9], [10.418, 9.888, 18.347], [2.212, 10.198, 24.098], [3.962, 9.049, 24.524], [9.209, 0.95, 22.514], [5.129, 9.196, 19.818], [7.474, 2.577, 20.717], [10.452, 1.28, 13.698], [1.457, 9.62, 19.87], [7.441, 7.347, 20.901], [4.546, 8.052, 16.553], [3.962, 0.991, 24.468], [2.212, 8.731, 22.706], [4.097, 1.679, 18.458], [5.712, 6.207, 22.512], [1.888, 4.222, 20.588], [3.961, 2.366, 22.998], [9.211, 3.476, 22.708], [5.712, 4.95, 24.094], [7.458, 3.8, 24.523], [3.96, 7.617, 22.995], [7.077, 0.33, 16.914], [7.46, 9.049, 24.52], [2.123, 7.742, 19.766], [1.662, 0.726, 18.056], [0.463, 3.798, 24.523], [3.876, 9.217, 18.232], [5.712, 10.199, 24.097], [9.213, 8.728, 22.705], [0.459, 6.239, 24.473], [7.778, 7.749, 17.852], [3.99, 7.727, 20.752], [9.215, 6.2, 22.512], [2.456, 1.166, 20.049], [2.206, 6.205, 22.514], [3.962, 3.8, 24.523], [3.192, 9.363, 15.719], [3.416, 0.505, 16.99], [0.461, 7.611, 22.998], [8.003, 5.78, 18.882], [5.878, 2.016, 19.479], [8.675, 9.553, 17.256], [0.462, 9.047, 24.525], [7.461, 6.242, 24.464], [6.456, 10.466, 18.992], [2.211, 4.949, 24.096], [7.46, 2.363, 22.998], [7.006, 2.155, 17.811], [3.638, 2.751, 20.86], [0.462, 2.363, 22.997], [5.711, 3.483, 22.703], [4.103, 0.13, 20.547], [10.377, 4.654, 20.403], [1.969, 3.151, 18.892], [5.714, 0.957, 22.516], [9.212, 4.948, 24.097], [0.459, 0.988, 24.469], [8.212, 6.662, 16.335], [0.733, 2.704, 17.033], [5.518, 4.256, 15.556], [7.16, 5.678, 13.9], [7.566, 7.995, 14.298], [5.243, 6.882, 15.078], [4.792, 2.262, 14.342], [0.77, 4.95, 13.407], [10.0, 3.254, 12.727], [3.683, 4.207, 17.594], [1.299, 4.892, 16.846], [9.403, 8.107, 19.1], [2.778, 1.998, 15.735], [1.726, 10.21, 14.034], [7.911, 4.315, 16.872], [8.959, 9.468, 12.976], [5.734, 5.804, 20.228], [9.599, 0.821, 19.274], [6.416, 8.888, 16.43], [5.251, 0.833, 16.055], [1.251, 7.542, 17.877]]}, "structure_after_r2SCAN": {"cell_angstrom": [10.5, 10.5, 30.0], "elements": "O Si O O O O O O O O O O O Si Si Si O O Si Si O O O O Si Si O Si Si O Si O Si O O O O Si O Si Si O O O Si O O O O O Si O O O O O O O Si O Si O Si O O Si Si Si Si O O O O Hf O O O Hf O O O Hf O O Hf O O Hf Hf O O Hf O O O O Hf O O O O Hf Hf O Hf O Hf Hf O Hf O O O Hf O O Hf O O Hf O O O Hf Hf O Hf O O O O Hf Hf O O Hf O O O O O Hf O O Sm O O Nd O Nd O Sm Nd O O O Nd Nd O Nd O O O O", "tags": "10011000111011110011001000001110011011000111110101101001111000011100110012112122211122112221111112212122222121121222112122112111221221122111222111111111111111111111", "positions_angstrom": [[3.748, 0.507, 12.898], [8.002, 7.991, 6.361], [7.133, 3.147, 7.732], [7.899, 6.535, 9.768], [0.628, 4.417, 9.918], [8.863, 3.274, 5.824], [6.727, 7.056, 5.974], [1.797, 2.548, 8.811], [10.146, 7.176, 12.727], [9.37, 3.797, 17.976], [5.698, 9.114, 13.154], [3.029, 1.208, 6.897], [0.966, 9.179, 11.742], [5.2, 10.392, 12.396], [9.517, 1.405, 14.872], [5.582, 5.604, 14.36], [7.755, 9.486, 5.7], [6.931, 1.698, 5.475], [4.602, 4.704, 11.556], [2.064, 7.959, 11.46], [6.109, 5.636, 8.107], [7.339, 0.576, 7.836], [7.996, 0.919, 14.929], [2.779, 5.827, 8.713], [5.842, 5.8, 6.52], [6.678, 1.872, 8.602], [9.803, 2.257, 8.28], [6.895, 0.259, 6.277], [4.604, 9.071, 9.844], [4.559, 5.068, 13.148], [0.935, 6.596, 13.599], [10.271, 7.116, 8.492], [10.006, 3.238, 6.962], [0.924, 7.276, 15.104], [5.166, 3.177, 11.586], [5.298, 10.439, 6.279], [5.615, 5.595, 10.71], [6.669, 2.432, 11.634], [10.113, 4.796, 7.407], [2.876, 5.554, 7.113], [8.895, 7.682, 9.151], [7.068, 1.988, 10.138], [7.78, 3.298, 12.32], [5.251, 10.207, 10.772], [9.872, 8.629, 11.953], [0.001, 0.67, 15.981], [8.03, 8.326, 7.946], [3.083, 4.703, 11.018], [1.516, 6.285, 6.528], [2.281, 7.396, 12.973], [1.591, 6.778, 16.526], [4.183, 9.732, 8.445], [6.2, 1.207, 12.63], [0.881, 2.665, 6.312], [4.234, 6.1, 6.39], [9.3, 8.573, 10.43], [1.406, 6.75, 10.646], [3.343, 8.504, 10.698], [1.95, 5.357, 10.036], [3.01, 3.944, 6.92], [10.464, 6.344, 7.068], [6.355, 4.455, 5.705], [4.367, 0.51, 7.483], [9.485, 3.04, 15.141], [0.012, 2.148, 10.92], [6.304, 6.415, 9.508], [2.219, 2.569, 7.231], [7.271, 3.165, 6.119], [0.356, 2.774, 9.53], [5.608, 7.866, 9.504], [9.401, 7.14, 6.062], [5.075, 1.674, 8.385], [5.67, 7.83, 18.245], [9.173, 10.621, 23.806], [3.025, 5.943, 19.364], [0.578, 7.649, 20.603], [5.673, 9.157, 22.413], [9.347, 3.088, 19.795], [2.173, 1.38, 22.226], [2.174, 3.905, 22.414], [7.424, 1.414, 24.182], [9.218, 6.894, 20.102], [3.239, 6.76, 16.571], [0.712, 2.696, 20.638], [7.422, 8.039, 22.702], [3.922, 6.665, 24.174], [5.628, 4.373, 18.613], [10.358, 10.266, 18.045], [2.174, 10.622, 23.807], [3.924, 9.473, 24.234], [9.171, 1.374, 22.223], [5.142, 9.593, 19.626], [7.423, 2.938, 20.426], [10.422, 1.335, 13.52], [1.419, 10.053, 19.629], [7.368, 7.842, 20.593], [4.506, 8.332, 16.362], [3.924, 1.415, 24.178], [2.174, 9.155, 22.415], [4.071, 2.16, 18.057], [5.674, 6.631, 22.221], [1.864, 4.645, 20.337], [3.923, 2.79, 22.707], [9.173, 3.9, 22.418], [5.673, 5.374, 23.803], [7.42, 4.224, 24.233], [3.922, 8.041, 22.704], [6.978, 0.647, 16.62], [7.422, 9.472, 24.229], [2.108, 8.214, 19.529], [1.667, 1.09, 17.796], [0.424, 4.222, 24.233], [3.829, 9.558, 18.032], [5.674, 10.623, 23.806], [9.175, 9.152, 22.415], [0.42, 6.663, 24.183], [7.704, 8.114, 17.674], [3.955, 8.148, 20.515], [9.177, 6.624, 22.222], [2.383, 1.595, 19.78], [2.168, 6.629, 22.224], [3.924, 4.224, 24.232], [3.137, 9.586, 15.54], [3.38, 0.778, 16.745], [0.423, 8.035, 22.708], [7.874, 6.136, 18.74], [5.796, 2.364, 19.198], [8.549, 9.924, 17.131], [0.424, 9.471, 24.234], [7.423, 6.666, 24.174], [6.408, 10.832, 18.724], [2.173, 5.373, 23.806], [7.422, 2.787, 22.708], [6.938, 2.459, 17.505], [3.616, 3.163, 20.572], [0.424, 2.786, 22.707], [5.673, 3.907, 22.412], [4.137, 0.633, 20.173], [10.352, 5.077, 20.126], [1.924, 3.513, 18.677], [5.676, 1.381, 22.225], [9.173, 5.372, 23.806], [0.421, 1.412, 24.178], [8.131, 6.973, 16.208], [0.614, 3.022, 16.791], [5.327, 4.418, 15.496], [7.098, 5.756, 13.898], [7.443, 8.094, 14.196], [5.194, 7.056, 14.946], [4.561, 2.494, 14.094], [0.917, 5.021, 13.488], [9.953, 3.445, 12.677], [3.65, 4.554, 17.471], [1.298, 5.209, 16.706], [9.405, 8.44, 18.818], [2.613, 1.985, 15.258], [1.735, 10.435, 13.878], [7.62, 4.664, 16.852], [8.979, 9.406, 12.978], [5.66, 6.229, 19.955], [9.656, 1.316, 18.896], [6.376, 9.153, 16.18], [5.171, 1.107, 15.754], [1.252, 7.887, 17.686]]}, "notes_on_the_results": {"known_limit": "Where our DFT code holds a lanthanide's 4f shell in the core, it uses pslibrary's PAW files with an added f projector. That projector was set by agreement with VASP, so a repeat in VASP isn't wholly independent. "}, "run_times": ["melt and quench of 2 cells with the learned potential PET-MAD, 64 runs (164 atoms): 2,916 to 4,838 s each on 4 vCPUs (AMD EPYC, Intel Xeon).", "r²SCAN relaxation in our DFT code, 128 runs (164 atoms): 154 to 1,115 s each on 16 vCPUs (AMD EPYC, Intel Xeon).", "HSE06 single point in our DFT code, 4 runs (164 atoms): 474 to 1,267 s each on 16 vCPUs (AMD EPYC, Intel Xeon)."]}